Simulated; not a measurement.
{"formula": "RbZnPuTe3", "space_group": "Cmcm", "property": "magnetic ground state among collinear orders", "method": {"name": "r²SCAN+rVV10", "program": "dft", "known_error": "On compounds of Ce, Yb and the actinides in our tests, it told rightly whether a magnet has a net moment or is an antiferromagnet in 29 of 41, and gave moments to 30 of 43 that have no magnetic order."}, "notes": ["The moments are spins alone, and a site's is that within a sphere whose radius is about 0.4 of its atom's shortest bond.", "A label such as Te1 counts that element's sites, in the structure's order.", "The values with spin–orbit coupling rest on a further run, with no atom moved and the spins started along c. All the others leave it out. A small change in an actinide's spin doesn't show that the coupling matters little.", "A partly filled 5f shell has several states in r²SCAN, and a calculation can end in one that is up to 0.1 eV per atom above the lowest, with another gap and another ranking of the magnetic orders.", "The moments on plutonium are the spins alone, without the orbital moment, which opposes the spin and is usually as large or larger. The real moments on plutonium, and their order, may be quite different, or they may vanish. With five 5f electrons plutonium's real moment is about 1 μB at most, and with six it is zero, so a larger spin here doesn't mean a larger real moment."], "caution": "Some of these results are doubtful; see the notes after them.", "structure": {"cell": {"a": 4.44, "b": 15.887, "c": 11.847}, "sites": [["Rb", "4c", 0, 0.2541, 0.25], ["Zn", "4c", 0, 0.54, 0.25], ["Pu", "4a", 0, 0, 0], ["Te", "4c", 0, 0.9361, 0.25], ["Te", "8f", 0, 0.3692, 0.564]], "relaxed_in": "r²SCAN+rVV10", "starting_structure": "a calculated one from the Alexandria database"}, "values": {"magnetic_order": "ferromagnetic", "kind_of_order_is_decided_in_this_method": false, "net_moment_μB_per_formula_unit": 5.0, "magnetisation_T": 0.28, "site_moments_μB": {"Pu": 4.97, "Te1": -0.04, "Te2": -0.05}, "with_spin_orbit": {"sizes_of_spin_moments_μB": {"Pu": 4.8}, "net_spin_moment_μB_per_formula_unit": 4.87}, "without_it_on_the_same_k_points": {"sizes_of_spin_moments_μB": {"Pu": 4.97}, "net_spin_moment_μB_per_formula_unit": 5.0}, "list_of_orders": [{"order": "spins opposed in none of the Pu–Pu pairs at 4.44 Å, none at 5.92 Å and all at 8.25 Å", "energy_meV_per_magnetic_atom": -0.1}, {"order": "parallel spins", "energy_meV_per_magnetic_atom": 0}, {"order": "spins opposed in none of the Pu–Pu pairs at 4.44 Å, half at 5.92 Å and all at 8.25 Å", "energy_meV_per_magnetic_atom": 2.5}, {"order": "spins opposed in none of the Pu–Pu pairs at 4.44 Å, half at 5.92 Å and none at 8.25 Å", "energy_meV_per_magnetic_atom": 2.7}, {"order": "spins opposed in all of the Pu–Pu pairs at 4.44 Å, all at 5.92 Å and half at 8.25 Å", "energy_meV_per_magnetic_atom": 13.6}]}, "ground_state": {"method": "r²SCAN+rVV10", "program": "dft", "energy_above_hull_meV_per_atom": 0}, "notes_on_the_results": {"notes": ["By their coarse meshes of k-points, the list's energies can be several meV off.", "The magnetic order is undecided, since the lowest states are too close to rank with confidence. One of them has opposed spins and no net moment, and the values are for another. The pairs that Te bridges at over 140° are Pu–Te–Pu at 5.92 Å (142°).", "No state is clearly lower than this one, of those found from nine collinear starts. The list's distances and energies, per Pu, are from rougher runs with fewer k-points, on the structure relaxed from parallel spins. With the full k-points, and relaxed only where that promised a gain, the best other state lies 0.1 meV per Pu lower. That is so slight that parallel spins are shown by convention. The gap depends on the order: in r²SCAN+rVV10 and on the same k-points, another state, with opposed spins and no net moment, has a gap that is 0.07 eV wider. In the rougher runs, an opposed order at +2.5 meV per Pu has a gap in r²SCAN+rVV10 that is 0.33 eV wider than parallel spins'. The list leaves out further states, from +9.3 up.", "In r²SCAN+rVV10, a gap as narrow as this crystal's is often half the real one, or less."]}}